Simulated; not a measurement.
{"formula": "Sc2FeGe2", "space_group": "C2/m", "property": "magnetic moments under pressure", "method": {"name": "r²SCAN, from cells of slightly less and more volume with the shape and atoms relaxed, at 0 K", "program": "dft", "known_error": "In our tests of r²SCAN on three strongly magnetic metals, the net moment's fall with pressure was within 12% of the measured one in two of them, but three times too small in YFe₂, and in 29 crystals whose d ln m/d ln V was 1 or more, another meta-GGA found no magnetic order in half, and typically differed by a factor of two in the rest."}, "notes": ["The remaining notes are on the crystal's structure and ground state.", "r²SCAN puts the magnetic metals Cr, Fe and Co too low in energy beside many of their compounds, so one that has been made can seem unstable, most of all where that element is among its competing phases.", "r²SCAN can give a metal moments that are too large, or that the real one lacks, and can choose the wrong order."], "caution": "The crystal's structure or ground state is in some doubt; see the notes after the results.", "values": {"log_moment_slope_with_log_volume": 1.21, "hydrostatic_bulk_modulus_GPa": 102}, "structure": {"cell": {"a": 10.109, "b": 4.048, "c": 9.659, "beta": 117.89}, "sites": [["Sc", "4i", 0.0045, 0, 0.3296], ["Sc", "4i", 0.1838, 0, 0.1058], ["Fe", "4i", 0.2784, 0, 0.6371], ["Ge", "4i", 0.3538, 0, 0.4291], ["Ge", "4i", 0.4802, 0, 0.1217]], "relaxed_in": "r²SCAN", "starting_structure": "a calculated one, made by putting other elements into a structure from the Materials Project or the Crystallography Open Database and relaxing it with the learned potential PET-OMat"}, "ground_state": {"method": "r²SCAN", "program": "dft", "energy_above_hull_meV_per_atom": 38, "magnetic_order": "antiferromagnetic"}, "notes_on_the_results": {"notes": ["With 2% less and more volume (steps of 0.02 in ln V), and the shape and atoms relaxed, in the same magnetic order, the pressure changes by +2.13 and −1.95 GPa, which is a bulk modulus of 102 GPa. Each 1% of volume changes a by 0.38%, b by 0.29% and c by 0.37%, and the angles too.", "The integral of the spin density's size, which is 0.61 μB per atom, changes by −2.50% when squeezed and by +2.36% when stretched, so d ln m/d ln V is 1.21.", "The remaining notes are on the crystal's structure and ground state.", "In its magnetic order, a distortion strains the crystal by up to 0.2% and shifts atoms by up to 0.04 Å, which is averaged out in the structure that is given."]}, "run_times": {"this_property": ["r²SCAN relaxation in a fixed cell, 9 runs (20 atoms, 270 k-points, spin-polarised): from 62 s (1 step) to 5.0 min (4 steps) on 16 vCPUs, summing to 25 min."]}}